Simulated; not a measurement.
{"formula": "K2TlBr3", "space_group": "Immm", "property": "band gap", "method": {"name": "HSE06, without phonons or spin–orbit coupling, but for the values that name the coupling", "program": "dft", "known_error": "In our tests on ten halides of Tl or Pb, HSE06 without spin–orbit coupling missed the measured gap by 0.3 eV on average, either way."}, "notes": ["HSE06's band edges were sought on its k-mesh, at points where the ground state's bands lie at or near their edges, and where its own levels pointed to a narrower gap. So a place that symmetry doesn't fix is usually taken from those bands, and is only rough.", "The change that spin–orbit coupling makes to the gap is from HSE06 made self-consistent with it.", "In our tests on five halides of Tl or Pb, HSE06's gap with the coupling was 0.4 to 1.0 eV narrower than the measured one.", "Coordinates of k are in the reciprocal axes of the conventional cell."], "values": {"band_gap_eV": 4.44, "gap_type": "indirect, but nearly direct", "valence_top_at": "near k = (0.22, 0.5, 0.46)", "conduction_bottom_at": "zone-boundary point k = (0, 0.5, 0.5)", "least_direct_gap_eV": 4.47, "least_direct_gap_at": "zone-boundary point k = (0, 0.5, 0.5)", "band_gap_with_spin_orbit_eV": 3.97, "least_direct_gap_with_spin_orbit_eV": 4.0}, "structure": {"cell": {"a": 4.626, "b": 6.557, "c": 13.975}, "sites": [["K", "4i", 0, 0, 0.3349], ["Tl", "2a", 0, 0, 0], ["Br", "2d", 0.5, 0, 0.5], ["Br", "4j", 0.5, 0, 0.1705]], "relaxed_in": "r²SCAN+rVV10", "starting_structure": "a calculated one from the Alexandria database"}, "ground_state": {"method": "r²SCAN+rVV10", "program": "dft", "energy_above_hull_meV_per_atom": 11, "band_gap_eV": 3.98, "band_gap_with_spin_orbit_eV": 3.49, "magnetic_order": "none"}, "run_times": {"this_property": ["HSE06 single point with band energies, 2 runs (6 atoms): 7 s (16 k-points, bands at 3 k-points) and 11 s (32 k-points, bands at 4 k-points) on 16 vCPUs (Intel Xeon).", "HSE06+SOC single point with band energies (6 atoms, 16 k-points, bands at 3 k-points): 52 s on 16 vCPUs (Intel Xeon).", "Together these used 19 vCPU-minutes."]}}